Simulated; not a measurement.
{"formula": "ZrI3", "space_group": "Pmmn", "property": "relaxed structure and ground state", "method": {"name": "BLYP", "program": "dft", "in_general": "The crystal is relaxed with density functional theory in a plane-wave PAW code, using BLYP, a GGA functional, with spin. DFT starts from a learned potential's guess (PET-MAD or PET-OMat) where that lies near the starting structure, and from the starting structure too where the guess goes far. A few collinear magnetic orders are tried wherever a moment survives, and the relaxation keeps the starting symmetry unless such an order lowers it. All this is at 0 K, for perfectly ordered crystals, without zero-point energy, spin–orbit coupling, a Hubbard U or long-range dispersion forces.", "caveats": ["Spin–orbit coupling, which is left out, may narrow or close this gap. In our tests on 207 iodides, pooled over methods from PBE and r²SCAN to hybrids and G₀W₀, it took 0.2 eV off the gap in the median, and up to 0.5.", "An early structure has it in P6₃/mcm. This is the later one, in Pmmn, with Zr in pairs."]}, "caution": "Some of these results are doubtful; see the notes after them.", "values": {"volume_Å3_per_atom": 124.76, "density_g_per_cm3": 1.57, "formation_energy_eV_per_atom": -1.04, "band_gap_eV": 0.41, "least_direct_gap_eV": 0.41, "magnetic_order": "none"}, "structure": {"origin_choice": 2, "cell": {"a": 6.887, "b": 22.413, "c": 12.932}, "sites": [["Zr", "4f", 0.0216, 0.25, 0.2515], ["I", "2a", 0.25, 0.25, 1.0602], ["I", "2b", 0.25, 0.75, 0.5653], ["I", "4e", 0.25, 0.1544, 0.3472], ["I", "4e", 0.25, 0.6585, 0.8401]], "relaxed_in": "BLYP", "starting_structure": "a calculated one from the Materials Project", "before_relaxation": {"space_group": "Pmmn", "origin_choice": 2, "cell": {"a": 6.68, "b": 13.194, "c": 7.6}, "sites": [["Zr", "4f", 0.0178, 0.25, 0.2469], ["I", "2a", 0.25, 0.25, 0.9266], ["I", "2b", 0.25, 0.75, 0.4424], ["I", "4e", 0.25, 0.0904, 0.4076], ["I", "4e", 0.25, 0.595, 0.9081]]}}, "notes_on_the_results": {"notes": ["Relaxed ZrI₃: space group Pmmn, 16 atoms in the primitive cell, 124.76 Å³ per atom, 1.57 g/cm³", "Neighbours: Zr has 6 I (3 at 2.93 and 3 at 3.02 Å) and 2 Zr at 3.15 and 3.74 Å [ZrI₆ octahedron, angles 86 to 94°]. I1 has 2 Zr at 2.93 Å (65° apart). I2 has 2 Zr at 3.02 Å (77° apart). I3 has 2 Zr at 2.93 Å (65° apart). I4 has 2 Zr at 3.02 Å (77° apart).", "The strongest bonds, judged by their lengths, form chains.", "DFT ends in this structure from a learned potential's guess, which lay near the starting structure.", "Formation energy: −1.040 eV per atom, from hcp Zr (space group P6_3/mmc) and solid I₂ (space group Cmce).", "Magnetism: no moments. No lower state came from starting with parallel or opposed spins.", "Band gap (BLYP): 0.41 eV, direct, at the zone-boundary point k = (0.5, 0.5, 0.5). The conduction bands are as low at the zone-boundary point k = (0.5, 0, 0), to within 0.01 eV. Spin–orbit coupling, which is left out, may narrow or close this gap. In our tests on 207 iodides, pooled over methods from PBE and r²SCAN to hybrids and G₀W₀, it took 0.2 eV off the gap in the median, and up to 0.5. Here k is in the reciprocal axes of the conventional cell."], "on_the_method": {"caveats": ["Its layers, chains or molecules are all but unbound in this functional, so its volume probably depends on where the relaxation stopped."]}}, "run_times": {"this_calculation": ["The learned potential PET-MAD, first guess at the structure, which DFT may not use (16 atoms): 13 s on 4 vCPUs (AMD EPYC).", "BLYP single point, 4 runs (16 atoms): from 9 s (6 k-points, light settings) to 36 s (32 k-points) on 4 vCPUs (AMD EPYC), summing to 96 s.", "BLYP relaxation, 3 runs (16 atoms): from 11 s (12 k-points, 2 steps) to 3.1 min (36 k-points, 25 steps) on 16 vCPUs, summing to 3.5 min.", "BLYP single point with band energies, 2 runs (16 atoms, 12 k-points): 14 s (bands at 16 k-points) and 18 s (bands at 23 k-points) on 16 vCPUs (AMD EPYC).", "Together these used 72 vCPU-minutes."]}}